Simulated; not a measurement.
{"formula": "K2GeAs2", "space_group": "Ibam", "property": "refractive index and optical absorption", "method": {"name": "r²SCAN+rVV10 by independent particles, moved to HSE06's gap, without excitons, local fields, phonons or spin–orbit coupling", "program": "dft", "known_error": "In our tests on 54 crystals with direct gaps over 1.2 eV, it missed the refractive index measured below the gap by 3% on average, while Abbe numbers were about a quarter too high, and absorption near the edge was often only half the measured."}, "notes": ["The onsets share the error of HSE06's gap. In our tests on 150 semiconductors to which it gave 1 to 4 eV, HSE06 missed the measured gap by 0.3 eV on average, and was up to about 1 eV too narrow in ionic ones.", "Coordinates of k are in the reciprocal axes of the conventional cell."], "caution": "The crystal's structure or ground state is in some doubt; see the notes after the results.", "structure": {"cell": {"a": 6.957, "b": 13.291, "c": 6.528}, "sites": [["K", "8j", 0.1662, 0.3575, 0], ["Ge", "4a", 0, 0, 0.25], ["As", "8j", 0.1736, 0.1039, 0]], "relaxed_in": "r²SCAN+rVV10", "starting_structure": "a measured one from the Crystallography Open Database"}, "values": {"refractive_index_at_long_wavelengths": 2.55, "electronic_permittivity": 6.52, "refractive_index_at_589_nm": 2.99, "refractive_index_at_589_nm_by_polarisation": {"along a": 2.8, "along b": 2.87, "along c": 3.27}, "birefringence_at_long_wavelengths": 0.439, "birefringence_at_589_nm": 0.471, "abbe_number": null, "onset_of_direct_absorption_at_1_per_μm_eV": 1.88, "onset_above_band_gap_eV": 0.31, "onset_of_direct_absorption_at_10_per_μm_eV": 2.38, "direct_absorption_at_589_nm_per_μm": 3.9, "efficiency_of_an_ideal_solar_cell_0.5_μm_thick_by_direct_absorption_percent": 22.4}, "ground_state": {"method": "r²SCAN+rVV10", "program": "dft", "energy_above_hull_meV_per_atom": 0, "magnetic_order": "none"}, "notes_on_the_results": {"notes": ["Every transition is moved up by 0.52 eV, which makes the least direct gap 1.69 eV, as in HSE06. The band gap in HSE06 is 1.57 eV, and without phonons nothing is absorbed between the two.", "The transition across r²SCAN+rVV10's least direct gap, at the zone-boundary point k = (0, 1, 0), is weak: its Kane energy 2|p|²/m is 0.18 eV, as a mean over polarisations (0.00 along a, 0.00 along b and 0.55 along c). The first transition at that point whose mean Kane energy is 1 eV or more lies 2.16 eV higher.", "Some polarisation reaches 1 per μm at 1.71 eV, and at 2.08 eV all of them do, a spread of 0.36 eV. By axis, it is first reached at 2.08 eV along a, 1.94 eV along b and 1.71 eV along c.", "Up to 9 eV, the mean ε₂, smoothed, has peaks of 2.7 at 2.5 eV, 12 at 4.2 eV and 5.1 at 7.2 eV.", "Light of 589 nm lies above the direct gap, so the index there is the real part of a complex one, which we haven't tested and which can change fast with the wavelength. The mean index doesn't rise from 656 nm to 486, where it is 2.90 and 2.84, so it has no Abbe number.", "Sunlight (AM1.5G) offers 26.4 mA/cm² above the band gap of 1.57 eV, of which a film 500 nm thick on a mirror, with no reflection at its front, absorbs 19.2 by direct transitions. With only the radiative loss of a perfect absorber with that gap, a film's efficiency would be 22.4%.", "The remaining notes are on the crystal's structure and ground state.", "At its size, the gap in r²SCAN+rVV10 is typically 20 to 40% too narrow, by our tests, and can be under half the real one."]}, "run_times": {"this_property": ["HSE06 single point with band energies (10 atoms, 48 k-points, bands at 4 k-points): 34 s on 16 vCPUs (AMD EPYC).", "r²SCAN+rVV10 single point with independent-particle optics, 2 runs (10 atoms, 72 k-points): 36 s (1 k-point for the optics, 17 empty bands) and 5.8 min (54 empty bands) on 4 vCPUs (AMD EPYC).", "Together these used 35 vCPU-minutes."]}}